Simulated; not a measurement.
{"formula": "Y2InSe", "space_group": "Cmcm", "property": "plasma frequency and Fermi velocity", "method": {"name": "r²SCAN+rVV10", "program": "The DFT code and BoltzTraP2 26.3.1", "known_error": "In our tests on 28 metals, its plasma frequencies missed the measured ones by 13% in the median and were mostly too high, most of all in the magnets Fe and FeSn, at 1.7 and 2.6 times the measured."}, "notes": ["BoltzTraP2 interpolated the bands from 440 irreducible k-points. The sums over the Fermi surface are at 300 K, without spin–orbit coupling. The plasma frequency is Drude's, unscreened. All electrons are taken to have one mean free path λ, which isn't calculated. Correlations that make electrons heavier are left out."], "values": {"plasma_frequency_eV": 3.05, "rms_fermi_velocity_1e5_m_per_s": 4.41, "resistivity_times_mean_free_path_1e-16_ohm_m2": 25.0, "lowest_plasma_frequency_eV": 2.48, "highest_plasma_frequency_eV": 3.79, "resistivity_times_mean_free_path_along_best_axis_1e-16_ohm_m2": 16.5, "resistivity_times_mean_free_path_along_worst_axis_1e-16_ohm_m2": 34.9}, "structure": {"cell": {"a": 4.31, "b": 22.81, "c": 4.187}, "sites": [["Y", "4c", 0, 0.0692, 0.25], ["Y", "4c", 0, 0.3177, 0.25], ["In", "4c", 0, 0.4559, 0.25], ["Se", "4c", 0, 0.193, 0.25]], "relaxed_in": "r²SCAN+rVV10", "starting_structure": "a calculated one from the Alexandria database"}, "ground_state": {"method": "r²SCAN+rVV10", "program": "dft", "energy_above_hull_meV_per_atom": 0, "magnetic_order": "none"}, "notes_on_the_results": {"notes": ["The plasma frequency is 3.79 eV along c, 2.70 along b and 2.48 along a, with a root mean square of 3.05. On their own k-mesh, these sums have 0.47 states per eV and atom at the Fermi level.", "The resistivity times λ is 16.5 × 10⁻¹⁶ Ω m² along c, 32.6 along b and 34.9 along a, with a harmonic mean of 25.0."]}, "run_times": {"this_property": ["r²SCAN+rVV10 single point with band energies, 5 runs (8 atoms, 270 k-points): from 9 s (bands at 192 k-points) to 20 s (bands at 320 k-points) on 16 vCPUs (AMD EPYC), summing to 72 s.", "BoltzTraP2, band interpolation and Boltzmann transport, 3 runs (8 atoms, 6 bands): from 3 s (80 irreducible k-points) to 5 s (440 irreducible k-points) on 4 vCPUs (Intel Xeon), summing to 13 s.", "Together these used 20 vCPU-minutes."]}}